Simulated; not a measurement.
{"formula": "LaMn4Al8", "space_group": "I4/mmm", "property": "orbital make-up of the electronic states", "method": {"name": "r²SCAN, with Löwdin's projections of the states", "program": "our DFT code", "known_error": "In our tests on 61 crystals, our DFT code and VASP agreed within 0.05 eV on a centre and 1 point on a share nine times in ten, but another choice of orbitals often changes a share by 10 to 60% of itself, and typically moves a centre by 0.1 eV, or by 0.3 for an early metal's d and 0.7 for a metal's p."}, "notes": ["Our DFT code projects the states on free atoms' orbitals, made orthogonal by Löwdin's method, and our own script averages over energy, so counts and shares are approximate.", "A shell's centre is the mean energy of the middle 80% of its filled states, over all its element's atoms, and its marks are the means around their 10% and 90% points. Its count includes its share of the bonds, so a formally empty shell has one too.", "Energies are from the Fermi level, and states are counted down to −12 eV, or −17 for La 5d and Al 3p. A shell may have gaps between its marks, so its centre is a mean and needn't be a level. Weight in a distant band can pull a mark far out, and the centre too.", "Densities of states are of both spins, and are converged to about 5%, except beside narrow peaks and in dips. Those at the Fermi level are averaged over about 0.1 eV, so beside a steep edge they take in its tail.", "The rest of the states lies in shells that aren't named, such as most elements' outer s, or in no orbital, as between the atoms. Most metals' empty p shells aren't projected on, so their neighbours' counts and shares take in part of that weight.", "The d shell of La is wide enough to take in part of the neighbours' states, so its weight in the filled states and at the Fermi level can be too high.", "The f shell of La is empty in the free atom, so its count is mixed in from other states, and its weight in the filled states and at the Fermi level depends much on the projection.", "The remaining notes are on the crystal's structure and ground state.", "A non-collinear magnetic order, of which none was calculated, may be lower.", "r²SCAN can give a metal moments that are too large, or that the real one lacks, and can choose the wrong order."], "caution": "The crystal's structure or ground state is in some doubt; see the notes after the results.", "values": {"filled_shells": {"La 5d": {"electrons_per_atom": 2.6, "centre_eV": -2.54, "lower_mark_eV": -6.0, "upper_mark_eV": -0.6}, "La 4f": {"electrons_per_atom": 0.2, "centre_eV": -1.48, "lower_mark_eV": -4.1, "upper_mark_eV": -0.2}, "Mn 3d": {"electrons_per_atom": 5.8, "centre_eV": -2.48, "lower_mark_eV": -4.1, "upper_mark_eV": -0.6}, "Al 3p": {"electrons_per_atom": 2.3, "centre_eV": -3.56, "lower_mark_eV": -7.8, "upper_mark_eV": -0.8}}, "states_at_the_fermi_level_per_eV_per_atom": 0.34, "mean_states_per_eV_per_atom_in_ranges_from_the_fermi_level": {"−1.5 to 0 eV": 0.6, "−0.3 to 0 eV": 0.54, "0 to 0.3 eV": 0.35, "0 to 1.5 eV": 0.55}, "shares_at_the_fermi_level_percent": {"Mn 3d": 49, "Al 3p": 28, "La 5d": 7, "La 4f": 2, "the rest": 15}, "states_at_the_fermi_level_per_eV_per_atom_of_its_element": {"La 5d": 0.31, "La 4f": 0.082, "Mn 3d": 0.54, "Al 3p": 0.16}}, "structure": {"cell": {"a": 9.046, "c": 5.141}, "sites": [["La", "2a", 0, 0, 0], ["Mn", "8f", 0.25, 0.25, 0.25], ["Al", "8i", 0.3462, 0, 0], ["Al", "8j", 0.2736, 0.5, 0]], "relaxed_in": "r²SCAN", "starting_structure": "a calculated one from the Materials Project"}, "ground_state": {"method": "r²SCAN", "program": "our DFT code", "energy_above_hull_meV_per_atom": 17, "magnetic_order": "antiferromagnetic"}, "notes_on_the_results": {"notes": ["Within 1.5 eV of the Fermi level the density of states, per eV and atom and averaged over about 0.1 eV, is highest (0.74) at −1.40 eV. Within 1.5 eV of the Fermi level it is lowest (0.32) at +0.10 eV.", "The remaining notes are on the crystal's structure and ground state.", "Against the structure on which the magnetic orders were first compared, the lowest one's relaxation strains the crystal by up to 1.7%."]}, "run_times": {"this_property": ["Our DFT code, r²SCAN single point with density of states (26 atoms, 112 k-points, 832-point k-mesh for the density of states, spin-polarised): 78 s on 16 vCPUs (AMD EPYC)."]}}